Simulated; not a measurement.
{"formula": "BaZn2(AsO4)2", "space_group": "P2_1/c", "property": "point defect", "of": {"defect": "Al on Zn's site", "site": ["Zn", "4e", 0.0804, 0.6857, 0.0568]}, "method": {"name": "DD-RSH-CAM supercell at one k-point, with the atoms held where r²SCAN left them after a search in PBEsol, and corrected for its size", "program": "VASP 6.6.1, with our DFT code for the band gap and the permittivities, and pydefect 0.10.1 for the correction", "known_error": "Seventeen donors' levels were 0.19 eV from measured ones on average, but the six deeper than 0.1 eV were 0.4 off and the worst 1.7."}, "notes": ["Charges from +1 to −1 were calculated, in a supercell of 104 atoms whose images lie 12.7 Å apart. There, at one mean-value k-point, away from Γ, VASP relaxed twelve defect structures with PBEsol, and then, with r²SCAN, the best at each charge that the defect held. A relaxation stops, often at its first step in the second functional, once it is predicted to gain under 4 meV more in the first or 8 meV in the second, and that gain is counted. One that runs out of steps may have up to 50 meV left. The size correction (after Kumagai and Oba) uses a static permittivity of 7.2 to 7.5 by axis. Of two sites it is on the one that is lowest at a charge of +1, by 0.02 eV in PBEsol. Its other charges were started only there, and on another site its levels may differ.", "VASP then ran DD-RSH-CAM on four of the defect's structures and on the perfect cell, with the atoms held. Those are the states that were stable in r²SCAN or might become so, and the hybrid hasn't tested any other charge. The valence-band top is the perfect cell's highest level, moved by r²SCAN's step from its k-point to the true top, and the gap of 7.9 eV is DD-RSH-CAM's by our DFT code. DD-RSH-CAM's share of exact exchange falls from 100% at short range to 35% at long range, which is the inverse of the crystal's electronic permittivity, and is half way between at 0.4 Å.", "Only the nearest neighbours are listed, so longer bonds may be left out.", "In our tests on nine oxides of Zn, Cd or main-group metals, DD-RSH-CAM's gap was always wider than the measured one, by 0.7 eV on average. So this gap may be too wide, and levels may lie nearer one edge or both than is given.", "The remaining notes are on the crystal's structure and ground state.", "The gap in r²SCAN is typically 20 to 30% too narrow, by our tests."], "caution": "Some of these results are doubtful; see the notes after them.", "values": {"host_band_gap_eV": 7.85, "stable_charges": [1, -1], "transition_levels": [{"charges": "+1/-1", "above_valence_band_eV": 6.68, "below_conduction_band_eV": 1.17}]}, "structure": {"cell": {"a": 8.831, "b": 10.027, "c": 9.405, "beta": 91.41}, "sites": [["Ba", "4e", 0.2491, 0.0855, 0.1097], ["Zn", "4e", 0.0804, 0.6857, 0.0568], ["Zn", "4e", 0.4291, 0.0758, 0.7194], ["As", "4e", 0.0598, 0.0861, 0.7431], ["As", "4e", 0.4476, 0.7007, 0.067], ["O", "4e", 0.0093, 0.0638, 0.3076], ["O", "4e", 0.06, 0.1958, 0.6081], ["O", "4e", 0.0547, 0.6308, 0.6226], ["O", "4e", 0.2364, 0.08, 0.8174], ["O", "4e", 0.282, 0.6424, 0.0018], ["O", "4e", 0.4195, 0.1942, 0.5594], ["O", "4e", 0.4383, 0.6381, 0.6206], ["O", "4e", 0.4903, 0.1032, 0.2959]], "relaxed_in": "r²SCAN", "starting_structure": "a measured one from the Crystallography Open Database"}, "ground_state": {"method": "r²SCAN", "program": "our DFT code", "energy_above_hull_meV_per_atom": 0, "magnetic_order": "none"}, "notes_on_the_results": {"notes": ["As the Fermi level rises through the gap, the defect's charge goes from +1 to −1. (+1/−1) lies 6.68 eV above the valence-band top and 1.17 eV below the conduction-band bottom. It takes more than one electron at once (negative U), and there the charge 0 lies 0.50 eV higher.", "Counting from the valence-band top, the study from r²SCAN's energies, in HSE06's gap of 5.2 eV, has (+1/0) at 3.96 eV; (0/−1) unsettled at 4.52 eV. That puts (+1/0) 1.23 eV below HSE06's conduction-band bottom. That study's energy at a charge of 0 isn't plain r²SCAN's, whose self-interaction tends to spread a carrier. The trapped electron's energy is taken from its orbital, as calculated in the same structure without that carrier. Not all of that study's levels are settled.", "At a charge of +1, it has 4 O at 1.76 Å, where Zn had 4 O at 1.92 to 1.96 Å. At a charge of −1, it has 4 O at 1.78 to 1.84 Å, where Zn had 4 O at 1.92 to 1.96 Å (of which 1 O is now 2.21 Å away), and lies 0.7 Å off the site, and 2 O atoms have moved 0.9 to 1.1 Å off their sites.", "At a charge of −1, DD-RSH-CAM leaves a force of 1.8 eV/Å, net of any in the perfect cell, on an atom, so that state might gain up to some tenths of an eV by relaxing. With self-interaction taken out, the study in r²SCAN traps an electron 1.23 eV from the conduction-band bottom, at a charge of 0. Methods can differ by half an eV or more on such a carrier, even on one structure.", "At a charge of −1 the extra electrons spread widely from each of the search's usual starting structures that settled in PBEsol, whose conduction band lies too low. So four distorted starting structures were relaxed again at a k-point where that band lies 0.45 eV higher. The lowest structure that kept those electrons localised was relaxed in r²SCAN at the usual k-point, and kept them there too."]}, "run_times": {"this_property": ["Our DFT code, r²SCAN DFPT permittivity and Born charges with their ground state (52 atoms, 16 k-points, further k-points of its own for the field's response): 74 s on 16 vCPUs (AMD EPYC).", "Our DFT code, RPA@r²SCAN dielectric matrix at one q-point with its ground state (52 atoms, 1 k-point, 3,473 empty bands, 100 eV screening cutoff): 4.2 min on 16 vCPUs (AMD EPYC).", "Our DFT code, DD-RSH-CAM single point (52 atoms, 8 k-points): 5.3 min on 32 vCPUs (AMD EPYC).", "Our DFT code, r²SCAN single point (52 atoms, 16 k-points): 13 s on 16 vCPUs (AMD EPYC).", "Our DFT code, HSE06 single point (52 atoms, 8 k-points): 4.2 min on 32 vCPUs (AMD EPYC).", "Our DFT code, r²SCAN single point with band energies (52 atoms, 24 k-points, bands at 4 k-points): 19 s on 16 vCPUs (AMD EPYC).", "Our DFT code, r²SCAN DFPT Γ-point phonons, permittivity and Born charges with their ground state (52 atoms, 16 k-points, further k-points of its own for the field's response): 4.8 min on 16 vCPUs (AMD EPYC).", "pydefect, finite-size charge corrections, 21 runs: 2 to 6 s each on 4 vCPUs (AMD EPYC), summing to 61 s.", "Its runs, timed or not, include those on the perfect crystal, and the semilocal search for the defect's structures."]}}